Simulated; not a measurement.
{"series": "Ions by the loss of I from SiIX2, in the gas", "what_changes": "the ligand X", "about": "These values are gathered from the members' own records, and the series may have further members that aren't given here. A pair of members is compared in the methods that have both. The methods disagree on it if two put it in opposite orders, each by more than any stated margin, and it's otherwise too close to tell if one is within that margin. Signs are counted likewise. A percentage is null where the mean size is within the margin. Agreement between methods doesn't show that they're right.", "quantities": [{"quantity": "the threshold at 0 K of dissociative attachment, with the electron on what is lost, in eV", "methods_and_checks": ["A threshold is the least energy that an electron has to bring for the parts at rest, with no barrier or resonance calculated, and a negative one means that the step gives out energy. Single points in PySCF, in a triple-zeta basis with diffuse functions (quadruple zeta for CCSD(T)), on ωB97X-D3(BJ) structures, with a shared spin–orbit shift and, unless the value is vertical, zero-point energy. A member may never have been made. Each ion has the lowest form that any start reached. Other isomers weren't searched for, and may lie lower. Thresholds of attachment aren't checked against measurements."], "members": [{"member": "e⁻ + SiH2I → SiH2 + I⁻ (X = H)", "ωB97M-V": -0.83, "PBE0-D3(BJ)": -0.43, "r²SCAN-D4": -0.36, "B2GP-PLYP-D3(BJ)": -0.57, "CCSD(T)": -0.75}, {"member": "e⁻ + SiMe2I → SiMe2 + I⁻ (X = Me)", "ωB97M-V": -0.77, "PBE0-D3(BJ)": -0.37, "r²SCAN-D4": -0.33, "B2GP-PLYP-D3(BJ)": -0.49, "CCSD(T)": -0.69}, {"member": "e⁻ + SiF2I → SiF2 + I⁻ (X = F)", "ωB97M-V": -2.01, "PBE0-D3(BJ)": -1.58, "r²SCAN-D4": -1.48, "B2GP-PLYP-D3(BJ)": -1.72, "CCSD(T)": -1.88}, {"member": "e⁻ + SiCl2I → SiCl2 + I⁻ (X = Cl)", "ωB97M-V": -1.75, "PBE0-D3(BJ)": -1.35, "r²SCAN-D4": -1.3, "B2GP-PLYP-D3(BJ)": -1.46, "CCSD(T)": -1.64}, {"member": "e⁻ + SiBr2I → SiBr2 + I⁻ (X = Br)", "ωB97M-V": -1.68, "PBE0-D3(BJ)": -1.31, "r²SCAN-D4": -1.28, "B2GP-PLYP-D3(BJ)": -1.41, "CCSD(T)": -1.59}, {"member": "e⁻ + SiI(NMe2)2 → Si(NMe2)2 + I⁻ (X = NMe2, dimethylamido)", "ωB97M-V": -1.6, "PBE0-D3(BJ)": -1.24, "r²SCAN-D4": -1.23, "B2GP-PLYP-D3(BJ)": -1.36, "CCSD(T)": -1.55}, {"member": "e⁻ + SiI(OMe)2 → Si(OMe)2 + I⁻ (X = OMe, methoxo)", "ωB97M-V": -1.82, "PBE0-D3(BJ)": -1.43, "r²SCAN-D4": -1.37, "B2GP-PLYP-D3(BJ)": -1.56, "CCSD(T)": -1.73}], "agreement": {"margin": 0.05, "all methods": {"on_each_member's_sign": {"agree": 7, "disagree": 0}, "on_each_pair's_order": {"agree": 18, "disagree": 0, "too_close_to_tell": 3}}, "PBE0-D3(BJ) against ωB97M-V": {"on_each_member's_sign": {"agree": 7, "disagree": 0}, "on_each_pair's_order": {"agree": 20, "disagree": 0, "too_close_to_tell": 1}, "mean_difference": 0.393, "mean_absolute_difference_as_percent_of_the_mean_size": 26.3, "mean_absolute_difference_in_changes_between_members_as_percent_of_their_mean_size": 4.8}, "r²SCAN-D4 against ωB97M-V": {"on_each_member's_sign": {"agree": 7, "disagree": 0}, "on_each_pair's_order": {"agree": 18, "disagree": 0, "too_close_to_tell": 3}, "mean_difference": 0.444, "mean_absolute_difference_as_percent_of_the_mean_size": 29.7, "mean_absolute_difference_in_changes_between_members_as_percent_of_their_mean_size": 10.8}, "B2GP-PLYP-D3(BJ) against ωB97M-V": {"on_each_member's_sign": {"agree": 7, "disagree": 0}, "on_each_pair's_order": {"agree": 19, "disagree": 0, "too_close_to_tell": 2}, "mean_difference": 0.27, "mean_absolute_difference_as_percent_of_the_mean_size": 18.1, "mean_absolute_difference_in_changes_between_members_as_percent_of_their_mean_size": 3.9}, "CCSD(T) against ωB97M-V": {"on_each_member's_sign": {"agree": 7, "disagree": 0}, "on_each_pair's_order": {"agree": 19, "disagree": 0, "too_close_to_tell": 2}, "mean_difference": 0.09, "mean_absolute_difference_as_percent_of_the_mean_size": 6.0, "mean_absolute_difference_in_changes_between_members_as_percent_of_their_mean_size": 5.3}}}, {"quantity": "the threshold at 0 K of dissociative ionisation, in eV", "methods_and_checks": ["A threshold is the least energy that an electron has to bring for the parts at rest, with no barrier or resonance calculated, and a negative one means that the step gives out energy. Single points in PySCF, in a triple-zeta basis with diffuse functions (quadruple zeta for CCSD(T)), on ωB97X-D3(BJ) structures, with a shared spin–orbit shift and, unless the value is vertical, zero-point energy. A member may never have been made. Each ion has the lowest form that any start reached. Other isomers weren't searched for, and may lie lower. The check that follows covers only the members that are marked as within it. On 16 measured thresholds of dissociative ionisation (of halomethanes, three hydrides and three carbonyls), ωB97M-V is off by a mean of 0.25 eV (2.1%), which passes the limit of 3% that was set beforehand, as do its trends."], "members": [{"member": "e⁻ + SiH2I → SiH2⁺ + I + 2 e⁻ (X = H)", "ωB97M-V": 11.14, "PBE0-D3(BJ)": 11.47, "r²SCAN-D4": 11.52, "B2GP-PLYP-D3(BJ)": 11.24, "CCSD(T)": 11.29}, {"member": "e⁻ + SiMe2I → SiMe2⁺ + I + 2 e⁻ (X = Me)", "ωB97M-V": 9.9, "PBE0-D3(BJ)": 10.16, "r²SCAN-D4": 10.16, "B2GP-PLYP-D3(BJ)": 10.06, "CCSD(T)": 10.09}, {"member": "e⁻ + SiF2I → SiF2⁺ + I + 2 e⁻ (X = F)", "ωB97M-V": 11.71, "PBE0-D3(BJ)": 12.0, "r²SCAN-D4": 11.97, "B2GP-PLYP-D3(BJ)": 11.83, "CCSD(T)": 11.83}, {"member": "e⁻ + SiCl2I → SiCl2⁺ + I + 2 e⁻ (X = Cl)", "ωB97M-V": 10.8, "PBE0-D3(BJ)": 11.08, "r²SCAN-D4": 11.03, "B2GP-PLYP-D3(BJ)": 10.95, "CCSD(T)": 10.92}, {"member": "e⁻ + SiBr2I → SiBr2⁺ + I + 2 e⁻ (X = Br)", "ωB97M-V": 10.52, "PBE0-D3(BJ)": 10.77, "r²SCAN-D4": 10.72, "B2GP-PLYP-D3(BJ)": 10.65, "CCSD(T)": 10.61}, {"member": "e⁻ + SiI(NMe2)2 → Si(NMe2)2⁺ + I + 2 e⁻ (X = NMe2, dimethylamido)", "ωB97M-V": 8.88, "PBE0-D3(BJ)": 9.06, "r²SCAN-D4": 9.01, "B2GP-PLYP-D3(BJ)": 8.92, "CCSD(T)": 8.92}, {"member": "e⁻ + SiI(OMe)2 → Si(OMe)2⁺ + I + 2 e⁻ (X = OMe, methoxo)", "ωB97M-V": 9.7, "PBE0-D3(BJ)": 9.96, "r²SCAN-D4": 9.9, "B2GP-PLYP-D3(BJ)": 9.78, "CCSD(T)": 9.8}], "agreement": {"margin": 0.05, "all methods": {"on_each_member's_sign": {"agree": 7, "disagree": 0}, "on_each_pair's_order": {"agree": 21, "disagree": 0}}, "PBE0-D3(BJ) against ωB97M-V": {"on_each_member's_sign": {"agree": 7, "disagree": 0}, "on_each_pair's_order": {"agree": 21, "disagree": 0}, "mean_difference": 0.264, "mean_absolute_difference_as_percent_of_the_mean_size": 2.5, "mean_absolute_difference_in_changes_between_members_as_percent_of_their_mean_size": 4.5}, "r²SCAN-D4 against ωB97M-V": {"on_each_member's_sign": {"agree": 7, "disagree": 0}, "on_each_pair's_order": {"agree": 21, "disagree": 0}, "mean_difference": 0.237, "mean_absolute_difference_as_percent_of_the_mean_size": 2.3, "mean_absolute_difference_in_changes_between_members_as_percent_of_their_mean_size": 7.6}, "B2GP-PLYP-D3(BJ) against ωB97M-V": {"on_each_member's_sign": {"agree": 7, "disagree": 0}, "on_each_pair's_order": {"agree": 21, "disagree": 0}, "mean_difference": 0.111, "mean_absolute_difference_as_percent_of_the_mean_size": 1.1, "mean_absolute_difference_in_changes_between_members_as_percent_of_their_mean_size": 4.3}, "CCSD(T) against ωB97M-V": {"on_each_member's_sign": {"agree": 7, "disagree": 0}, "on_each_pair's_order": {"agree": 21, "disagree": 0}, "mean_difference": 0.116, "mean_absolute_difference_as_percent_of_the_mean_size": 1.1, "mean_absolute_difference_in_changes_between_members_as_percent_of_their_mean_size": 4.8}}}, {"quantity": "the threshold at 0 K of dissociative attachment, with the electron on what remains, in eV", "methods_and_checks": ["A threshold is the least energy that an electron has to bring for the parts at rest, with no barrier or resonance calculated, and a negative one means that the step gives out energy. Single points in PySCF, in a triple-zeta basis with diffuse functions (quadruple zeta for CCSD(T)), on ωB97X-D3(BJ) structures, with a shared spin–orbit shift and, unless the value is vertical, zero-point energy. A member may never have been made. Each ion has the lowest form that any start reached. Other isomers weren't searched for, and may lie lower. Thresholds of attachment aren't checked against measurements."], "members": [{"member": "e⁻ + SiH2I → SiH2⁻ + I (X = H)", "ωB97M-V": 1.12, "PBE0-D3(BJ)": 1.29, "r²SCAN-D4": 1.27, "B2GP-PLYP-D3(BJ)": 1.31, "CCSD(T)": 1.12}, {"member": "e⁻ + SiMe2I → SiMe2⁻ + I (X = Me)", "ωB97M-V": 1.84, "PBE0-D3(BJ)": 2.05, "r²SCAN-D4": 2.02, "B2GP-PLYP-D3(BJ)": 2.01, "CCSD(T)": 1.8}, {"member": "e⁻ + SiF2I → SiF2⁻ + I (X = F)", "ωB97M-V": 0.72, "PBE0-D3(BJ)": 0.94, "r²SCAN-D4": 1.02, "B2GP-PLYP-D3(BJ)": 0.93, "CCSD(T)": 0.81}, {"member": "e⁻ + SiCl2I → SiCl2⁻ + I (X = Cl)", "ωB97M-V": 0.1, "PBE0-D3(BJ)": 0.32, "r²SCAN-D4": 0.36, "B2GP-PLYP-D3(BJ)": 0.28, "CCSD(T)": 0.14}, {"member": "e⁻ + SiBr2I → SiBr2⁻ + I (X = Br)", "ωB97M-V": -0.11, "PBE0-D3(BJ)": 0.12, "r²SCAN-D4": 0.14, "B2GP-PLYP-D3(BJ)": 0.08, "CCSD(T)": -0.1}], "agreement": {"margin": 0.05, "all methods": {"on_each_member's_sign": {"agree": 4, "disagree": 1}, "on_each_pair's_order": {"agree": 10, "disagree": 0}}, "PBE0-D3(BJ) against ωB97M-V": {"on_each_member's_sign": {"agree": 4, "disagree": 1}, "on_each_pair's_order": {"agree": 10, "disagree": 0}, "mean_difference": 0.21, "mean_absolute_difference_as_percent_of_the_mean_size": 27.0, "mean_absolute_difference_in_changes_between_members_as_percent_of_their_mean_size": 2.6}, "r²SCAN-D4 against ωB97M-V": {"on_each_member's_sign": {"agree": 4, "disagree": 1}, "on_each_pair's_order": {"agree": 10, "disagree": 0}, "mean_difference": 0.228, "mean_absolute_difference_as_percent_of_the_mean_size": 29.3, "mean_absolute_difference_in_changes_between_members_as_percent_of_their_mean_size": 7.7}, "B2GP-PLYP-D3(BJ) against ωB97M-V": {"on_each_member's_sign": {"agree": 4, "disagree": 1}, "on_each_pair's_order": {"agree": 10, "disagree": 0}, "mean_difference": 0.188, "mean_absolute_difference_as_percent_of_the_mean_size": 24.2, "mean_absolute_difference_in_changes_between_members_as_percent_of_their_mean_size": 1.8}, "CCSD(T) against ωB97M-V": {"on_each_member's_sign": {"agree": 5, "disagree": 0}, "on_each_pair's_order": {"agree": 10, "disagree": 0}, "mean_difference": 0.02, "mean_absolute_difference_as_percent_of_the_mean_size": 4.6, "mean_absolute_difference_in_changes_between_members_as_percent_of_their_mean_size": 6.1}}}]}